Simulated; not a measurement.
{"series": "W on Y's site in different crystals", "what_changes": "the host, in order of its band gap", "about": "These values are gathered from the members' own records, and the series may have further members that aren't given here. A pair of members is compared in the methods that have both. The methods disagree on it if two put it in opposite orders, each by more than any stated margin, and it's otherwise too close to tell if one is within that margin. Signs are counted likewise. A percentage is null where the mean size is within the margin. Agreement between methods doesn't show that they're right.", "quantities": [{"quantity": "the donor level, at which it stops being positive, in eV below the conduction-band bottom", "methods_and_checks": ["Each member is one guest atom in a supercell at one k-point, corrected for the cell's size, and usually by a larger cell in r²SCAN, which in narrow gaps has four. With VASP its structures were searched for in PBEsol and relaxed in r²SCAN, with rVV10 where that is named. The hybrids HSE06 and DD-RSH-CAM, in our DFT code, start mainly from those and from each other's, and r²SCAN's levels are set against HSE06's band edges, so the three aren't independent. Spin–orbit coupling is left out. Where an element has several sites, members may be on different ones. A value that isn't settled is left out, and the members' own records have further doubts. On 104 measured levels r²SCAN was 14% of the gap off on average, which passed our mark. It missed on 3d metals on a site and in Ge. On 105 measured levels HSE06 was 13% of the gap off on average, which passed our mark. It missed on 3d metals on a site, on interstitials and in Ge. On 98 measured levels DD-RSH-CAM was 16% of the gap off on average, which passed our mark. It missed on 3d metals on a site, on interstitials, in Ge, on single acceptors, on interstitial hydrogen and on 3d metals. The tests of the method as it's run here weren't blind: the calculation, and our rules for which values count, were refined after results on those cases had been seen, though nothing was fitted to them. In earlier blind tests against measurement, all three passed our mark on hydrogen and missed it on single donors, and r²SCAN passed it on 3d metals and missed it on single acceptors. A level in the gap is never negative, so the tally of signs says nothing here."], "members": [{"member": "YAl3N4 (Cm)", "r²SCAN": 0.72, "HSE06": 0.79, "DD-RSH-CAM": 0.83}, {"member": "Y2O3 (Ia-3)", "r²SCAN": 1.62, "HSE06": 1.57, "DD-RSH-CAM": 2.13}, {"member": "Y3Al5O12 (Ia-3d)", "r²SCAN": 1.57, "HSE06": 1.59, "DD-RSH-CAM": 2.26}, {"member": "YOF (R-3m)", "note": "It is (+1/−1) in each method.", "r²SCAN": 1.61, "HSE06": 1.58, "DD-RSH-CAM": 2.3}], "agreement": {"margin": 0.05, "all methods": {"on_each_member's_sign": {"agree": 4, "disagree": 0}, "on_each_pair's_order": {"agree": 3, "disagree": 0, "too_close_to_tell": 3}}, "HSE06 against r²SCAN": {"on_each_member's_sign": {"agree": 4, "disagree": 0}, "on_each_pair's_order": {"agree": 3, "disagree": 0, "too_close_to_tell": 3}, "mean_difference": 0.0025, "mean_absolute_difference_as_percent_of_the_mean_size": 3.1, "mean_absolute_difference_in_changes_between_members_as_percent_of_their_mean_size": 15.0}, "DD-RSH-CAM against r²SCAN": {"on_each_member's_sign": {"agree": 4, "disagree": 0}, "on_each_pair's_order": {"agree": 3, "disagree": 0, "too_close_to_tell": 3}, "mean_difference": 0.5, "mean_absolute_difference_as_percent_of_the_mean_size": 36.2, "mean_absolute_difference_in_changes_between_members_as_percent_of_their_mean_size": 70.1}}}, {"quantity": "the acceptor level, at which it turns negative, in eV above the valence-band top", "methods_and_checks": ["Each member is one guest atom in a supercell at one k-point, corrected for the cell's size, and usually by a larger cell in r²SCAN, which in narrow gaps has four. With VASP its structures were searched for in PBEsol and relaxed in r²SCAN, with rVV10 where that is named. The hybrids HSE06 and DD-RSH-CAM, in our DFT code, start mainly from those and from each other's, and r²SCAN's levels are set against HSE06's band edges, so the three aren't independent. Spin–orbit coupling is left out. Where an element has several sites, members may be on different ones. A value that isn't settled is left out, and the members' own records have further doubts. On 104 measured levels r²SCAN was 14% of the gap off on average, which passed our mark. It missed on 3d metals on a site and in Ge. On 105 measured levels HSE06 was 13% of the gap off on average, which passed our mark. It missed on 3d metals on a site, on interstitials and in Ge. On 98 measured levels DD-RSH-CAM was 16% of the gap off on average, which passed our mark. It missed on 3d metals on a site, on interstitials, in Ge, on single acceptors, on interstitial hydrogen and on 3d metals. The tests of the method as it's run here weren't blind: the calculation, and our rules for which values count, were refined after results on those cases had been seen, though nothing was fitted to them. In earlier blind tests against measurement, all three passed our mark on hydrogen and missed it on single donors, and r²SCAN passed it on 3d metals and missed it on single acceptors. A level in the gap is never negative, so the tally of signs says nothing here."], "members": [{"member": "YAl3N4 (Cm)", "note": "None was found in each method."}, {"member": "Y2O3 (Ia-3)", "r²SCAN": 5.43, "HSE06": 5.55, "DD-RSH-CAM": 6.65}, {"member": "Y3Al5O12 (Ia-3d)", "r²SCAN": 5.89, "HSE06": 5.94, "DD-RSH-CAM": 7.13}, {"member": "YOF (R-3m)", "note": "It is (+1/−1) in each method.", "r²SCAN": 5.03, "HSE06": 5.06, "DD-RSH-CAM": 6.22}], "agreement": {"margin": 0.05, "all methods": {"on_each_member's_sign": {"agree": 3, "disagree": 0}, "on_each_pair's_order": {"agree": 3, "disagree": 0}}, "HSE06 against r²SCAN": {"on_each_member's_sign": {"agree": 3, "disagree": 0}, "on_each_pair's_order": {"agree": 3, "disagree": 0}, "mean_difference": 0.0667, "mean_absolute_difference_as_percent_of_the_mean_size": 1.2, "mean_absolute_difference_in_changes_between_members_as_percent_of_their_mean_size": 10.5}, "DD-RSH-CAM against r²SCAN": {"on_each_member's_sign": {"agree": 3, "disagree": 0}, "on_each_pair's_order": {"agree": 3, "disagree": 0}, "mean_difference": 1.22, "mean_absolute_difference_as_percent_of_the_mean_size": 22.3, "mean_absolute_difference_in_changes_between_members_as_percent_of_their_mean_size": 5.8}}}, {"quantity": "formation energy from the elements at 0 K, with the Fermi level in mid-gap, in eV", "methods_and_checks": ["The guest comes from its element at 0 K, and any atom that it replaces returns to its own, so no compound limits their chemical potentials. The Fermi level is in the middle of HSE06's gap, and each method has its own lowest charge there. The elements have r²SCAN's structures and magnetic orders in each method, but for weak moments and moves worth under 0.05 eV, and any change that r²SCAN found in a larger supercell is added in each. Unless it's noted otherwise, the r²SCAN and rev-vdW-DF2 values are VASP's, shifted by our DFT code's difference from it on single points in r²SCAN. The HSE06 value comes from the same code and supercells as its levels, with no dispersion forces. The rev-vdW-DF2 value comes from single points in VASP on r²SCAN's structures and spins, at each charge within 0.5 eV of the lowest in r²SCAN. HSE06's and rev-vdW-DF2's formation energies haven't been checked against measurements."], "members": [{"member": "YAl3N4 (Cm)", "note": "HSE06's value rests on elemental W and Y, and a hybrid is poorly suited to a metal with partly filled d bands. The shift of VASP's values is 0.22 eV downwards.", "r²SCAN": 2.06, "HSE06": 2.28, "rev-vdW-DF2": 2.24}, {"member": "Y2O3 (Ia-3)", "note": "HSE06's value rests on elemental W and Y, and a hybrid is poorly suited to a metal with partly filled d bands. The shift of VASP's values is 0.32 eV downwards.", "r²SCAN": 4.88, "HSE06": 4.95, "rev-vdW-DF2": 5.0}, {"member": "Y3Al5O12 (Ia-3d)", "note": "The charge in mid-gap is +1 in r²SCAN, +1 in HSE06, +2 in rev-vdW-DF2. HSE06's value rests on elemental W and Y, and a hybrid is poorly suited to a metal with partly filled d bands. The shift of VASP's values is 0.20 eV downwards.", "r²SCAN": 6.85, "HSE06": 6.89, "rev-vdW-DF2": 6.73}, {"member": "YOF (R-3m)", "note": "HSE06's value rests on elemental W and Y, and a hybrid is poorly suited to a metal with partly filled d bands. The shift of VASP's values is 0.36 eV downwards.", "r²SCAN": 6.97, "HSE06": 6.89, "rev-vdW-DF2": 7.13}], "agreement": {"margin": 0.1, "all methods": {"on_each_member's_sign": {"agree": 4, "disagree": 0}, "on_each_pair's_order": {"agree": 5, "disagree": 0, "too_close_to_tell": 1}}, "HSE06 against r²SCAN": {"on_each_member's_sign": {"agree": 4, "disagree": 0}, "on_each_pair's_order": {"agree": 5, "disagree": 0, "too_close_to_tell": 1}, "mean_difference": 0.0625, "mean_absolute_difference_as_percent_of_the_mean_size": 2.0, "mean_absolute_difference_in_changes_between_members_as_percent_of_their_mean_size": 5.6}, "rev-vdW-DF2 against r²SCAN": {"on_each_member's_sign": {"agree": 4, "disagree": 0}, "on_each_pair's_order": {"agree": 6, "disagree": 0}, "mean_difference": 0.085, "mean_absolute_difference_as_percent_of_the_mean_size": 2.8, "mean_absolute_difference_in_changes_between_members_as_percent_of_their_mean_size": 5.6}}}]}